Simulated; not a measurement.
{"formula": "NiRh2Cu", "space_group": "P4mm", "property": "Bader charges", "method": {"name": "r²SCAN, with Bader's analysis of the density", "program": "our DFT code", "known_error": "In our tests on over 100 crystals, our DFT code's and VASP's mean charges of an element differed by 0.01 e in the median, and by about 0.3 e at most, in perchlorates, where our DFT code's match a calculation with all the electrons."}, "notes": ["A Bader charge is not an oxidation state: in a salt it's usually smaller, and in an alloy it also counts how the atoms share the space.", "Our own script averages the atoms' charges, and gives any maximum of the density on a bond between two like atoms of a non-metal or metalloid to those atoms.", "Electrons between the atoms, as in an electride, count as an atom's unless the density has a maximum there.", "The remaining notes are on the crystal's structure and ground state.", "r²SCAN can give a metal moments that are too large, or that the real one lacks, and can choose the wrong order."], "values": {"mean_charges_e": {"Ni": 0.08, "Rh": -0.09, "Cu": 0.09}, "mean_basin_volumes_Å3": {"Ni": 11.0, "Rh": 14.0, "Cu": 11.0}}, "structure": {"cell": {"a": 2.661, "c": 7.053}, "sites": [["Ni", "1a", 0, 0, 0], ["Rh", "1a", 0, 0, 0.4876], ["Rh", "1b", 0.5, 0.5, 0.753], ["Cu", "1b", 0.5, 0.5, 0.2294]], "relaxed_in": "r²SCAN", "starting_structure": "a calculated one from the Alexandria database"}, "ground_state": {"method": "r²SCAN", "program": "our DFT code", "energy_above_hull_meV_per_atom": 60, "magnetic_order": "ferromagnetic"}, "run_times": {"this_property": ["Our DFT code, r²SCAN single point with Bader charges (4 atoms, 4,332 k-points, spin-polarised): 4.0 min on 4 vCPUs (Intel Xeon)."]}}